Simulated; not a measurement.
{"formula": "Na6O(SeO4)2", "space_group": "Fm-3m", "property": "relaxed structure and formation energy", "method": {"name": "r²SCAN", "program": "dft", "known_error": "On oxides and halides in our tests, it missed measured formation enthalpies by 0.07 eV per atom and volumes by 1% on average. Its competing phases and elements may have used any of our builds. Put on one zero, their energies agreed within 0.13 meV per atom in nine of ten, but about one magnetic run in fifty ended in another state."}, "notes": ["A learned potential took the relaxation's first steps, and DFT finished it. No distortion of lower symmetry was looked for, except any that an order of spins or orbitals brings, so the crystal may be unstable against one.", "The hull is built from a list of measured and predicted phases of these elements, in the same method. Most of those were relaxed by a learned potential and then loosely by DFT, which in a few left the potential's cell as it was.", "A label such as O1 counts that element's sites, in the structure's order.", "The formation energy is relative to bcc Na, trigonal Se and O₂ molecules.", "The gap in r²SCAN is typically 20 to 30% too narrow, by our tests."], "values": {"formation_energy_eV_per_atom": -1.474, "energy_above_hull_meV_per_atom": 14, "cohesive_energy_eV_per_atom": 3.65, "band_gap_eV": 2.21, "gap_is_direct": false, "least_direct_gap_eV": 2.22, "density_g_per_cm3": 3.02, "volume_Å3_per_atom": 14.24, "magnetic_order": "none", "dimensions_of_bonding": 3, "is_polar": false, "nearest_neighbours_Å": {"Se–O": 1.65, "Na–O": 2.34}, "neighbours": {"Na": "5 O (1 at 2.34 and 4 at 2.41 Å) [distorted NaO₅ square pyramid]", "Se": "4 O at 1.65 Å [SeO₄ tetrahedron]", "O1": "6 Na at 2.34 Å", "O2": "1 Se at 1.65 Å and 3 Na at 2.41 Å"}, "shortest_distances_of_other_pairs_Å": {"Na–Na": 3.31}, "lowest_mixture_of_other_formulas": [{"formula": "Na4SeO5", "space_group": "P-1", "share_of_atoms": 0.588, "formation_energy_eV_per_atom": -1.486, "structure_is_from": "the Materials Project"}, {"formula": "Na2SeO4", "space_group": "Fddd", "share_of_atoms": 0.412, "formation_energy_eV_per_atom": -1.49, "structure_is_from": "the Materials Project"}], "energy_above_that_mixture_meV_per_atom": 14}, "structure": {"cell": {"a": 9.894}, "sites": [["Na", "24e", 0.2369, 0, 0], ["Se", "8c", 0.25, 0.25, 0.25], ["O", "4a", 0, 0, 0], ["O", "32f", 0.346, 0.346, 0.346]], "relaxed_in": "r²SCAN", "before_relaxation": {"source": "a calculated one from the Open Quantum Materials Database", "space_group": "Fm-3m", "cell": {"a": 9.789}, "sites": [["Na", "24e", 0.2364, 0, 0], ["Se", "8c", 0.25, 0.25, 0.25], ["O", "4a", 0, 0, 0], ["O", "32f", 0.3483, 0.3483, 0.3483]]}}, "notes_on_the_results": {"notes": ["Through its 5 O, Na shares edges with 4 Na, and corners with 5 Na (Na–O–Na 90 to 180°) and 4 Se. Through its 4 O, Se shares corners with 12 Na.", "Another structure of this formula, one from the Materials Project in space group Pnma, lies 11 meV per atom below the crystal. That structure has a formation energy of −1.485 eV per atom and 13.2 Å³ per atom, and is listed with 136 atoms in its primitive cell. On its own mesh of k-points, that structure's gap is 2.0 eV in r²SCAN.", "The relaxed crystal is itself among the listed phases, one built by analogy with a form of Na₆S₂O₉.", "No moments survive from a start with parallel spins.", "The band gap is indirect, from X to Γ. The least direct gap lies at Γ."]}, "run_times": {"relaxation_and_ground_state": ["The learned potential PET-MAD, first guess at the structure, which DFT may not use (17 atoms): 16 s on 4 vCPUs (AMD EPYC).", "r²SCAN single point, 2 runs (17 atoms): 7 s (4×4×4 k-mesh, spin-polarised) and 7 s (6×6×6 k-mesh) on 4 vCPUs (AMD EPYC).", "r²SCAN relaxation (17 atoms, 4×4×4 k-mesh, 4 steps): 7 s on 4 vCPUs (AMD EPYC).", "r²SCAN single point with band energies, 2 runs (17 atoms, 4×4×4 k-mesh): 6 s (bands at 20 k-points) and 8 s (bands at 12 k-points) on 4 vCPUs (AMD EPYC).", "Together these used 3.4 vCPU-minutes."]}}